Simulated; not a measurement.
{"formula": "TbCd", "space_group": "Pm-3m", "property": "orbital make-up of the electronic states", "method": {"name": "r²SCAN, with Löwdin's projections of the states", "program": "our DFT code", "known_error": "In our tests on 61 crystals, our DFT code and VASP agreed within 0.05 eV on a centre and 1 point on a share nine times in ten, but another choice of orbitals often changes a share by 10 to 60% of itself, and typically moves a centre by 0.1 eV, or by 0.3 for an early metal's d and 0.7 for a metal's p."}, "notes": ["Our DFT code projects the states on free atoms' orbitals, made orthogonal by Löwdin's method, and our own script averages over energy, so counts and shares are approximate.", "A shell's centre is the mean energy of the middle 80% of its filled states, over all its element's atoms, and its marks are the means around their 10% and 90% points. Its count includes its share of the bonds, so a formally empty shell has one too.", "In our tests against measurement (in arXiv:1505.05245 and arXiv:2007.11150), r²SCAN put the d states of Zn and Cd 1.6 to 3.2 eV too high.", "Energies are from the Fermi level, and states are counted down to −17 eV. A shell may have gaps between its marks, so its centre is a mean and needn't be a level. Weight in a distant band can pull a mark far out, and the centre too.", "Densities of states are of both spins, and are converged to about 5%, except beside narrow peaks and in dips. Those at the Fermi level are averaged over about 0.1 eV, so beside a steep edge they take in its tail.", "The rest of the states lies in shells that aren't named, such as most elements' outer s, or in no orbital, as between the atoms. Most metals' empty p shells aren't projected on, so their neighbours' counts and shares take in part of that weight.", "The d shell of Tb is wide enough to take in part of the neighbours' states, so its weight in the filled states and at the Fermi level can be too high.", "The remaining notes are on the crystal's structure and ground state.", "Tb is calculated as trivalent, with its 4f electrons held in the core, so their moment and levels are left out. Its PAW file is pslibrary's, regenerated with an added f projector that was set by agreement with VASP."], "caution": "The crystal's structure or ground state is in some doubt; see the notes after the results.", "structure": {"cell": {"a": 3.738}, "sites": [["Tb", "1a", 0, 0, 0], ["Cd", "1b", 0.5, 0.5, 0.5]], "relaxed_in": "r²SCAN", "starting_structure": "a measured one from the Crystallography Open Database"}, "values": {"filled_shells": {"Tb 5d": {"electrons_per_atom": 2.5, "centre_eV": -1.64, "lower_mark_eV": -4.7, "upper_mark_eV": -0.2}, "Cd 4d": {"electrons_per_atom": 9.9, "centre_eV": -8.95, "lower_mark_eV": -9.1, "upper_mark_eV": -8.8}}, "states_at_the_fermi_level_per_eV_per_atom": 1.09, "mean_states_per_eV_per_atom_in_ranges_from_the_fermi_level": {"−1.5 to 0 eV": 0.7, "−0.3 to 0 eV": 0.84, "0 to 0.3 eV": 1.14, "0 to 1.5 eV": 0.82}, "shares_at_the_fermi_level_percent": {"Tb 5d": 80, "Cd 4d": 1, "the rest": 18}, "states_at_the_fermi_level_per_eV_per_atom_of_its_element": {"Tb 5d": 1.75, "Cd 4d": 0.032}}, "ground_state": {"method": "r²SCAN", "program": "our DFT code", "energy_above_hull_meV_per_atom": 0, "magnetic_order_without_4f_moments": "ferromagnetic", "kind_of_order_is_decided_in_this_method": false}, "notes_on_the_results": {"notes": ["Within 1.5 eV of the Fermi level the density of states, per eV and atom and averaged over about 0.1 eV, is highest (1.33) at +1.30 eV. Within 1.5 eV of the Fermi level it is lowest (0.15) at +0.70 eV.", "The remaining notes are on the crystal's structure and ground state.", "DFT often gives a metal weak moments, outside its 4f shells, that the real one lacks, so this one's may not be real."]}, "run_times": {"this_property": ["Our DFT code, r²SCAN single point with density of states, 3 runs (2 atoms, 18×18×18 k-mesh for the density of states, spin-polarised): from 17 s (10×10×10 k-mesh) to 39 s (14×14×14 k-mesh) on 4 vCPUs (AMD EPYC), summing to 75 s."]}}